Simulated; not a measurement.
{"formula": "K2PbF4", "space_group": "Pbam", "property": "Bader charges", "method": {"name": "r²SCAN, with Bader's analysis of the density", "program": "our DFT code", "known_error": "In our tests on over 100 crystals, our DFT code's and VASP's mean charges of an element differed by 0.01 e in the median, and by about 0.3 e at most, in perchlorates, where our DFT code's match a calculation with all the electrons."}, "notes": ["A Bader charge is not an oxidation state: in a salt it's usually smaller, and in an alloy it also counts how the atoms share the space.", "Our own script averages the atoms' charges, and gives any maximum of the density on a bond between two like atoms of a non-metal or metalloid to those atoms.", "The values leave out spin–orbit coupling.", "The remaining notes are on the crystal's structure and ground state.", "Without spin–orbit coupling, the gap in r²SCAN of a halide of Tl or Pb is typically about 10% too narrow.", "With spin–orbit coupling a gap in r²SCAN is usually too narrow, so it needn't be nearer the real one than the gap without."], "values": {"mean_charges_e": {"K": 0.89, "Pb": 1.56, "F": -0.83}, "mean_basin_volumes_Å3": {"K": 19.3, "Pb": 22.4, "F": 17.3}}, "structure": {"cell": {"a": 6.491, "b": 10.752, "c": 3.853}, "sites": [["K", "4g", 0.0642, 0.3168, 0], ["Pb", "2b", 0, 0, 0.5], ["F", "4g", 0.2309, 0.0433, 0], ["F", "4h", 0.1539, 0.7953, 0.5]], "relaxed_in": "r²SCAN", "starting_structure": "a calculated one from the Alexandria database"}, "ground_state": {"method": "r²SCAN", "program": "our DFT code", "energy_above_hull_meV_per_atom": 14, "magnetic_order": "none"}, "notes_on_the_results": {"notes": ["The basins leave out 3% of the cell, where the density is under 0.001 electrons per bohr³."]}, "run_times": {"this_property": ["Our DFT code, r²SCAN single point with Bader charges (14 atoms, 144 k-points): 36 s on 4 vCPUs (Intel Xeon)."]}}